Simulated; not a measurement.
{"formula": "MgHgSn2As4", "space_group": "I-4", "property": "piezoelectric response", "method": {"name": "r²SCAN+rVV10, from the Berry phases and stresses of strained cells, the Born charges and the vibrations at Γ, at 0 K, with the response to a field in r²SCAN", "program": "dft", "known_error": "In our tests of r²SCAN on three crystals like wurtzite, d₃₃ was 2 to 20% from the measured one, and a soft crystal's coefficients, or those whose electrons' and atoms' parts largely cancel, can be much further off."}, "notes": ["The coefficients are the independent ones of one domain, in Voigt's notation, with x along a and y in the plane of a and b. e is for a held strain, and d for a free crystal.", "The values leave out spin–orbit coupling.", "The remaining notes are on the crystal's structure and ground state.", "The ground state's two gaps alone don't show whether spin–orbit coupling has inverted the bands."], "caution": "Some of these results are doubtful; see the notes after them.", "values": {"largest_longitudinal_e_C_per_m2": null, "largest_longitudinal_d_pC_per_N": null, "largest_shear_d_pC_per_N": null, "size_of_hydrostatic_d_pC_per_N": null, "largest_longitudinal_g_mV_m_per_N": null, "largest_thickness_coupling_k2_percent": null, "largest_shear_thickness_coupling_k2_percent": null, "largest_clamped_film_e31f_C_per_m2": null, "largest_harvesting_figure_GPa": null, "e_C_per_m2": null, "d_pC_per_N": null}, "structure": {"cell": {"a": 6.095, "c": 11.921}, "sites": [["Mg", "2a", 0, 0, 0], ["Hg", "2c", 0, 0.5, 0.25], ["Sn", "2b", 0, 0, 0.5], ["Sn", "2d", 0, 0.5, 0.75], ["As", "8g", 0.2467, 0.2518, 0.8766]], "relaxed_in": "r²SCAN+rVV10", "starting_structure": "a calculated one from the Open Quantum Materials Database"}, "ground_state": {"method": "r²SCAN+rVV10", "program": "dft", "energy_above_hull_meV_per_atom": 13, "magnetic_order": "none"}, "notes_on_the_results": {"notes": ["The numbers that follow are only as calculated, and are too unsure to count as results. In r²SCAN+rVV10 the least direct gap is only 0.17 eV, which is too small for us to rely on the response to a field.", "Piezoelectric stress coefficients, with x along a and y in the plane of a and b: e₁₄ = −0.04, e₁₅ = 0.03, e₃₁ = 0.00 and e₃₆ = 0.05 C/m². Strain coefficients, for a free crystal, as calculated but too unsure to count: d₁₄ = −1.3, d₁₅ = 0.9, d₃₁ = 0.0 and d₃₆ = 1.4 pC/N.", "Elastic constants, with the atoms free and no field: C₁₁ = 77.4, C₁₂ = 46.5, C₁₃ = 46.4, C₃₃ = 75.7, C₄₄ = 33.9, C₆₆ = 33.3 and C₁₆ = 1.1 GPa.", "The longitudinal e is largest in size along (x, y, z) = (0.24, 0.78, 0.58), at −0.03 C/m². Of that, +0.44 comes from the electrons with the atoms held, and −0.47 from the atoms' shifts.", "A plate's most nearly longitudinal thickness vibration has a coupling k² of under 0.1%, however the plate is cut. A shear thickness vibration's k² is up to 0.1%, with the normal along (x, y, z) = (0.46, 0.89, 0.00). Its motion is along (x, y, z) = (0.00, 0.00, 1.00), with an e of 0.05 C/m² in size and a stiffness at zero field of 33.9 GPa. The static permittivity along that normal is 18.7.", "In a film that its substrate holds in the plane, the transverse coefficient e₃₁,f, which is the charge on its faces for a stretch in the plane, is up to 0.07 C/m² in size, with the film's normal along (x, y, z) = (0.76, 0.00, 0.65). With that normal, e₃₁,f is −0.07 C/m² for a stretch along (x, y, z) = (−0.50, 0.64, 0.59), against +0.03 for one across that. Of the −0.07, +0.05 comes from the electrons with the atoms held, and −0.12 from the atoms' shifts, to which the vibration at 208 cm⁻¹ (50% As and 44% Sn, by kinetic energy) gives −0.19. The harvesting figure e₃₁,f²/ε is under 0.1 GPa.", "In size, the largest longitudinal d is 0.4 pC/N, along (x, y, z) = (0.24, 0.78, 0.58). The largest voltage coefficient g of a plate with electrodes on its faces, which is d over the free crystal's permittivity, both along its normal, is 2.6 mV m/N, along (x, y, z) = (0.24, 0.78, 0.58). The largest shear coefficient of any cut is 1.6 pC/N in size, with the field along (x, y, z) = (0.46, 0.89, 0.00), and the shear in a plane that contains the field. The crystal isn't polar, so an equal pressure on all sides gives no polarisation.", "No total e here reaches 0.1 C/m², and two programs' values can differ by 0.02 C/m², so e and the figures that follow from it are rough.", "The remaining notes are on the crystal's structure and ground state.", "In r²SCAN+rVV10, a gap as narrow as this crystal's is often half the real one, or less."]}, "run_times": {"this_property": ["r²SCAN+rVV10 finite-difference Γ-point phonons with their ground state (8 atoms, 200 k-points): 2.1 min on 16 vCPUs (AMD EPYC).", "r²SCAN DFPT permittivity and Born charges with their ground state (8 atoms, 200 k-points, 8×8×8 k-mesh for the density and further k-points of its own for the field's response): 3.6 min on 16 vCPUs (Intel Xeon).", "r²SCAN+rVV10 single point with Berry-phase polarisation, 5 runs (8 atoms, 8×8×8 k-mesh): 51 s to 1.9 min each on 16 vCPUs, summing to 6.8 min.", "Together these used 3.3 vCPU-hours."]}}